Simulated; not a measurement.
{"formula": "K2CaMgH6", "space_group": "Fm-3m", "property": "refractive index and optical absorption", "method": {"name": "r²SCAN by independent particles, moved to HSE06's gap, without excitons, local fields, phonons or spin–orbit coupling", "program": "dft", "known_error": "In our tests on 54 crystals with direct gaps over 1.2 eV, it missed the refractive index measured below the gap by 3% on average, while Abbe numbers were about a quarter too high, and absorption near the edge was often only half the measured."}, "notes": ["The remaining notes are on the crystal's structure and ground state.", "The gap in r²SCAN is typically 20 to 30% too narrow, by our tests."], "structure": {"cell": {"a": 8.423}, "sites": [["K", "8c", 0.25, 0.25, 0.25], ["Ca", "4a", 0, 0, 0], ["Mg", "4b", 0.5, 0.5, 0.5], ["H", "24e", 0.2645, 0, 0]], "relaxed_in": "r²SCAN", "starting_structure": "a calculated one from the Open Quantum Materials Database"}, "values": {"refractive_index_at_long_wavelengths": 1.71, "electronic_permittivity": 2.94, "refractive_index_at_589_nm": 1.76, "abbe_number": 24, "onset_of_direct_absorption_at_1_per_μm_eV": 4.68, "onset_above_band_gap_eV": 0.32, "onset_of_direct_absorption_at_10_per_μm_eV": 5.26, "direct_absorption_at_589_nm_per_μm": 0, "efficiency_of_an_ideal_solar_cell_0.5_μm_thick_by_direct_absorption_percent": 0.0}, "ground_state": {"method": "r²SCAN", "program": "dft", "energy_above_hull_meV_per_atom": 32, "magnetic_order": "none"}, "notes_on_the_results": {"notes": ["Every transition is moved up by 0.60 eV, which makes the least direct gap 4.40 eV, as in HSE06. The band gap in HSE06 is 4.36 eV, and without phonons nothing is absorbed between the two.", "The transition across r²SCAN's least direct gap, at X, is forbidden or nearly so: its Kane energy 2|p|²/m is under 0.01 eV. The first transition at that point whose mean Kane energy is 1 eV or more lies 0.92 eV higher.", "Up to 11 eV, the mean ε₂, smoothed by 0.1 eV, has peaks of 2.4 at 5.4 eV, 3.0 at 5.9 eV, 12 at 7.6 eV and 2.7 at 9.7 eV.", "The onsets share the error of HSE06's gap. In our tests on crystals other than halides to which it gave 4 to 6 eV, HSE06 missed 14 measured band gaps by 0.4 eV on average, nearly always too narrow, and 28 edges of absorption by as much, either way."]}, "run_times": {"this_property": ["HSE06 single point (10 atoms, 4×4×4 k-mesh): 6 s on 16 vCPUs (Intel Xeon).", "r²SCAN single point with independent-particle optics (10 atoms, 5×5×5 k-mesh, 59 bands, k·p interpolation between the k-points): 16 s on 4 vCPUs (Intel Xeon).", "r²SCAN single point with independent-particle optics (10 atoms, 5×5×5 k-mesh, 1 k-point for the optics, 24 empty bands): 6 s on 4 vCPUs (Intel Xeon).", "Together these used 3.1 vCPU-minutes."]}}